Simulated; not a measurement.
{"formula": "LaCuGa2", "space_group": "Cmcm", "property": "orbital make-up of the electronic states", "method": {"name": "r²SCAN, with Löwdin's projections of the states", "program": "our DFT code", "known_error": "In our tests on 61 crystals, our DFT code and VASP agreed within 0.05 eV on a centre and 1 point on a share nine times in ten, but another choice of orbitals often changes a share by 10 to 60% of itself, and typically moves a centre by 0.1 eV, or by 0.3 for an early metal's d and 0.7 for a metal's p."}, "notes": ["Our DFT code projects the states on free atoms' orbitals, made orthogonal by Löwdin's method, and our own script averages over energy, so counts and shares are approximate.", "A shell's centre is the mean energy of the middle 80% of its filled states, over all its element's atoms, and its marks are the means around their 10% and 90% points. Its count includes its share of the bonds, so a formally empty shell has one too.", "Energies are from the Fermi level, and states are counted down to −12 eV, or −17 for La 5d, Ga 4s and Ga 4p. A shell may have gaps between its marks, so its centre is a mean and needn't be a level. Weight in a distant band can pull a mark far out, and the centre too.", "Densities of states are of both spins, and are converged to about 5%, except beside narrow peaks and in dips. Those at the Fermi level are averaged over about 0.1 eV, so beside a steep edge they take in its tail.", "The rest of the states lies in shells that aren't named, such as most elements' outer s, or in no orbital, as between the atoms. Most metals' empty p shells aren't projected on, so their neighbours' counts and shares take in part of that weight.", "The d shell of La is wide enough to take in part of the neighbours' states, so its weight in the filled states and at the Fermi level can be too high.", "The f shell of La is empty in the free atom, so its count is mixed in from other states, and its weight in the filled states and at the Fermi level depends much on the projection."], "structure": {"cell": {"a": 4.59, "b": 10.34, "c": 6.615}, "sites": [["La", "4c", 0, 0.0986, 0.25], ["Cu", "4c", 0, 0.7978, 0.25], ["Ga", "8f", 0, 0.3767, 0.057]], "relaxed_in": "r²SCAN", "starting_structure": "a calculated one from the Alexandria database"}, "values": {"filled_shells": {"La 5d": {"electrons_per_atom": 2.4, "centre_eV": -2.62, "lower_mark_eV": -6.8, "upper_mark_eV": -0.5}, "La 4f": {"electrons_per_atom": 0.2, "centre_eV": -1.77, "lower_mark_eV": -4.4, "upper_mark_eV": -0.3}, "Cu 3d": {"electrons_per_atom": 9.7, "centre_eV": -3.26, "lower_mark_eV": -3.7, "upper_mark_eV": -2.6}, "Ga 4s": {"electrons_per_atom": 1.1, "centre_eV": -6.45, "lower_mark_eV": -8.6, "upper_mark_eV": -2.3}, "Ga 4p": {"electrons_per_atom": 2.1, "centre_eV": -2.69, "lower_mark_eV": -6.7, "upper_mark_eV": -0.7}}, "states_at_the_fermi_level_per_eV_per_atom": 0.31, "mean_states_per_eV_per_atom_in_ranges_from_the_fermi_level": {"−1.5 to 0 eV": 0.49, "−0.3 to 0 eV": 0.25, "0 to 0.3 eV": 0.45, "0 to 1.5 eV": 0.44}, "shares_at_the_fermi_level_percent": {"La 5d": 40, "Ga 4p": 36, "Cu 3d": 8, "Ga 4s": 5, "La 4f": 5, "the rest": 6}, "states_at_the_fermi_level_per_eV_per_atom_of_its_element": {"La 5d": 0.51, "La 4f": 0.057, "Cu 3d": 0.1, "Ga 4s": 0.031, "Ga 4p": 0.23}}, "ground_state": {"method": "r²SCAN", "program": "our DFT code", "energy_above_hull_meV_per_atom": 109, "magnetic_order": "none"}, "notes_on_the_results": {"notes": ["Within 1.5 eV of the Fermi level the density of states, per eV and atom and averaged over about 0.1 eV, is highest (0.79) at −0.65 eV. It stays above half of that from −1.98 to −0.48 eV, which reaches beyond those 1.5 eV. Within 1.5 eV of the Fermi level it is lowest (0.24) at −0.15 eV.", "The remaining notes are on the crystal's structure and ground state.", "Another structure of this formula, one from OQMD in space group Cmmm, lies 69 meV per atom below the crystal."]}, "run_times": {"this_property": ["Our DFT code, r²SCAN single point with density of states (8 atoms, 486 k-points, 2,560-point k-mesh for the density of states): 15 s on 16 vCPUs (AMD EPYC)."]}}